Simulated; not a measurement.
{"formula": "SrYGa3", "space_group": "Cmcm", "property": "optical response and colour of a metal", "method": {"name": "r²SCAN", "program": "dft", "known_error": "In our tests on 21 metals, its reflectance near 633 nm missed the measured one by 4 percentage points in the median, but by 19 to 28 in copper, TiN and AuAl₂, and in an earlier test by 38 in VN."}, "notes": ["The spectrum is that of independent particles, without local fields or spin–orbit coupling. The free electrons' damping isn't calculated, but taken as 0.1 eV. The transitions between bands are smeared by 0.1 eV, and their lifetimes, which would smooth peaks and dips, are left out.", "A reflectance is a flat surface's at normal incidence, and the colour is that of its mirror reflection in daylight. They and ε are means over polarisations. The film is free-standing and has that mean ε, and the sunlight is AM1.5G. The sphere is far smaller than the wavelength, and a value for a range is a mean over photon energy. The dip is the lowest clear local minimum from 390 to 750 nm, and its place is only rough.", "The lowest plasmon is taken as the first energy at which ε₁ rises through zero with an ε₂ under 2, or under 5 if that zero is sharp. The strongest peak of energy loss can lie far higher. Over 8 eV ε₁ often grazes zero, so the plasmon can be many eV wide, and another zero could have counted. Its energy hasn't been tested against measurement."], "values": {"unscreened_plasma_energy_of_free_electrons_eV": 3.16, "least_unscreened_plasma_energy_over_polarisations_eV": 1.74, "polarisation_of_plasmon_and_onset": "along c", "lowest_plasmon_eV": 12.75, "interband_onset_eV": null, "reflectance_percent": {"450 nm": 41, "550 nm": 51, "633 nm": 51, "650 nm": 50}, "permittivity_at_633_nm": {"ε1": 0.9, "ε2": 19}, "dip_in_reflectance": {"wavelength_nm": 420, "reflectance_percent": 39}, "interband_ε2": {"0.5 eV": 22, "0.75 eV": 16, "1 eV": 24, "1.25 eV": 23, "1.5 eV": 18, "2 eV": 18, "3 eV": 11, "5 eV": 7.6}, "colour_CIELAB": {"L*": 76, "a*": -2, "b*": 9, "C*": 9}, "sunlight_absorbed_by_an_opaque_piece_percent": 50, "daylight_through_a_10_nm_film_percent": 30, "width_of_hyperbolic_range_eV": 0.0, "absorption_of_a_small_sphere_in_water_um2_per_um3": {"400 to 700 nm": 18, "700 to 1350 nm": 6.6}, "mean_interband_ε2_from_800_to_2500_nm": 20}, "structure": {"cell": {"a": 4.275, "b": 27.294, "c": 4.232}, "sites": [["Sr", "4c", 0, 0.199, 0.25], ["Y", "4c", 0, 0.9346, 0.25], ["Ga", "4c", 0, 0.3418, 0.25], ["Ga", "4c", 0, 0.5222, 0.25], ["Ga", "4c", 0, 0.6104, 0.25]], "relaxed_in": "r²SCAN", "starting_structure": "a guess, made by putting other elements into a known structure and scaling its cell"}, "ground_state": {"method": "r²SCAN", "program": "dft", "energy_above_hull_meV_per_atom": 32, "magnetic_order": "none"}, "notes_on_the_results": {"notes": ["The free electrons' plasma energy is 3.16 eV (3.5 along a, 1.7 along b and 3.8 along c). The plasmon is given for light polarised along c, where the crystal conducts best. That polarisation's ε₁ first rises through zero at 0.70 eV, but with an ε₂ of 9.7 that is too damped to count as a plasmon. The lowest zero that is sharp, or has little loss, is the plasmon at 12.75 eV.", "Up to 8 eV, the mean ε₂ of the transitions between bands has a local peak of 25 at 1.1 eV. For light polarised along c, the ε₂ of the transitions between bands is already over 1 at 0.3 eV, the lowest energy that is looked at, so no onset is given. A clear window, in which it stays under 1 just above the plasmon, is looked for only where the plasmon lies under 5 eV.", "At 633 nm, by axis, ε is 7.5 + 10i along a, −3.4 + 25i along b and −1.5 + 21i along c. Depending on the polarisation, it reflects 36% along a, 60% along b and 56% along c, a contrast of 23 points by the unrounded values.", "The absorption of a small sphere of it in water has no strong, clear peak between 0.5 and 5 eV, but rises to 67 μm² per μm³ by 5 eV. The sphere's plasmon needs ε₁ near −3.5 and a small ε₂.", "From 1.89 eV to 2.73 eV, ε₁ is negative for one polarisation and positive for another, and that is the widest of several such stretches. But to count as hyperbolic it has to be larger in size than ε₂ in both, and no such range is 0.05 eV wide. Within that stretch it comes nearest at 2.22 eV, where ε is 4.7 + 14i along a, −5.1 + 15i along b and −1.7 + 17i along c."]}, "run_times": {"this_property": ["r²SCAN single point with independent-particle optics (10 atoms, 240 k-points, 151 bands, k·p interpolation between the k-points): 2.6 min on 4 vCPUs (AMD EPYC)."]}}